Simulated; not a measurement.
{"formula": "VOF", "space_group": "P2/m", "property": "electric field gradients and quadrupole couplings", "method": {"name": "r²SCAN+U (U = 1 eV on V)", "program": "dft", "known_error": "In our tests on 74 crystals, none a known magnet or with a U, 83 quadrupole couplings lay typically 10% from the measured ones, but small ones can be far off, and in four salts with nearly degenerate d orbitals Fe's Mössbauer splittings were mostly 1.6 to 3 times too large."}, "notes": ["The gradients are for atoms at rest. Vzz is the tensor's principal value of largest size. A coupling is the size of eQVzz/h, for the isotope's tabulated quadrupole moment Q (Stone, IAEA, INDC(NDS)-0833, 2021). A site's number counts its element's sites in the structure's order.", "The gradients are those of the magnetic state, whose order, uneven filling of the orbitals or slight distortion can give a site a gradient or an asymmetry that the structure's symmetry forbids. Where it makes a site's atoms differ, the largest is given. An NQR line leaves out the hyperfine field of that order, which would split it.", "The remaining notes are on the crystal's structure and ground state.", "In our tests on oxides, the gap in r²SCAN with a U missed measured ones by 0.5 eV on average, and was about as often too wide as too narrow.", "r²SCAN+U can choose the wrong magnetic order, or give one to a crystal that really has none."], "caution": "Some of these results are doubtful; see the notes after them.", "structure": {"cell": {"a": 4.645, "b": 3.043, "c": 13.979, "beta": 91.5}, "sites": [["V", "1a", 0, 0, 0], ["V", "1h", 0.5, 0.5, 0.5], ["V", "2m", 0.0261, 0, 0.333], ["V", "2n", 0.43, 0.5, 0.8328], ["O", "2m", 0.2627, 0, 0.7667], ["O", "2m", 0.3121, 0, 0.433], ["O", "2n", 0.1888, 0.5, 0.9359], ["F", "2m", 0.3153, 0, 0.1063], ["F", "2n", 0.1806, 0.5, 0.6012], ["F", "2n", 0.2314, 0.5, 0.2664]], "relaxed_in": "r²SCAN+U (U = 1 eV on V)", "starting_structure": "a calculated one from the Materials Project"}, "values": {"sites": {"V1": {"Vzz_1e21_V_per_m2": 4.49, "asymmetry": 0.46, "Vzz_axis": "at 57° to its shortest bond (to O)", "isotope": "51V", "quadrupole_coupling_size_MHz": 5.64, "highest_NQR_line_MHz": 1.18}, "V2": {"Vzz_1e21_V_per_m2": 2.62, "asymmetry": 0.22, "Vzz_axis": "at 51° to its shortest bond (to O)", "isotope": "51V", "quadrupole_coupling_size_MHz": 3.3, "highest_NQR_line_MHz": 0.703}, "V3": {"Vzz_1e21_V_per_m2": 10.0, "asymmetry": 0.74, "Vzz_axis": "at 90° to its shortest bond (to O)", "isotope": "51V", "quadrupole_coupling_size_MHz": 12.6, "highest_NQR_line_MHz": 2.55}, "V4": {"Vzz_1e21_V_per_m2": -7.88, "asymmetry": 0.15, "Vzz_axis": "along b", "isotope": "51V", "quadrupole_coupling_size_MHz": 9.91, "highest_NQR_line_MHz": 2.12}, "O1": {"Vzz_1e21_V_per_m2": -1.16, "asymmetry": 0.0, "isotope": "17O", "quadrupole_coupling_size_MHz": 0.716, "highest_NQR_line_MHz": 0.215}, "O2": {"Vzz_1e21_V_per_m2": -2.31, "asymmetry": 0.23, "isotope": "17O", "quadrupole_coupling_size_MHz": 1.43, "highest_NQR_line_MHz": 0.424}, "O3": {"Vzz_1e21_V_per_m2": -2.46, "asymmetry": 0.86, "isotope": "17O", "quadrupole_coupling_size_MHz": 1.52, "highest_NQR_line_MHz": 0.412}, "F1": {"Vzz_1e21_V_per_m2": -7.18, "asymmetry": 0.84}, "F2": {"Vzz_1e21_V_per_m2": -8.92, "asymmetry": 0.53}, "F3": {"Vzz_1e21_V_per_m2": -8.01, "asymmetry": 0.46}}}, "ground_state": {"method": "r²SCAN+U", "program": "dft", "energy_above_hull_meV_per_atom": 44, "magnetic_order": "ferromagnetic"}, "notes_on_the_results": {"notes": ["By Löwdin's projections, V1's d orbitals hold 3.18 electrons, and dxy + dx²−y² − (dxz + dyz)/2 − dz² is +0.25, with z along the axis of Vzz; V3's d orbitals hold 3.26 electrons, and dxy + dx²−y² − (dxz + dyz)/2 − dz² is +0.28, with z along the axis of Vzz; V4's d orbitals hold 3.25 electrons, and dxy + dx²−y² − (dxz + dyz)/2 − dz² is −0.42, with z along the axis of Vzz. These counts move charge from anions to cations, so they compare only between sites with like neighbours, and to about 0.03 electron. A positive imbalance makes Vzz more positive, but uneven p orbitals, which aren't counted, often outweigh it.", "Where the asymmetry is near 1, Vzz's sign and axis say little.", "The remaining notes are on the crystal's structure and ground state.", "The crystal lies 44 meV per atom above another structure of this formula, one from our own calculations in space group Pmn2_1.", "The electrons with a U may settle in several states, and this is the lowest that a search found in this cell."]}, "run_times": {"this_property": ["r²SCAN+U single point with electric field gradients (18 atoms, 192 k-points, spin-polarised): 46 s on 16 vCPUs (Intel Xeon).", "r²SCAN+U single point (18 atoms, 192 k-points, spin-polarised): 55 s on 16 vCPUs (Intel Xeon).", "Together these used 27 vCPU-minutes."]}}